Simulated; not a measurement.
{"formula": "BaPdSb", "space_group": "P-6m2", "property": "orbital make-up of the electronic states", "method": {"name": "r²SCAN+rVV10, with Löwdin's projections of the states", "program": "our DFT code", "known_error": "In our tests on 61 crystals, our DFT code and VASP agreed within 0.05 eV on a centre and 1 point on a share nine times in ten, but another choice of orbitals often changes a share by 10 to 60% of itself, and typically moves a centre by 0.1 eV, or by 0.3 for an early metal's d and 0.7 for a metal's p."}, "notes": ["Our DFT code projects the states on free atoms' orbitals, made orthogonal by Löwdin's method, and our own script averages over energy, so counts and shares are approximate.", "A shell's centre is the mean energy of the middle 80% of its filled states, over all its element's atoms, and its marks are the means around their 10% and 90% points. Its count includes its share of the bonds, so a formally empty shell has one too.", "Energies are from the Fermi level, and states are counted down to −12 eV, or −17 for Ba 5p, Sb 5s and Sb 5p. A shell may have gaps between its marks, so its centre is a mean and needn't be a level. Weight in a distant band can pull a mark far out, and the centre too.", "Densities of states are of both spins, and are converged to about 5%, except beside narrow peaks and in dips. Those at the Fermi level are averaged over about 0.1 eV, so beside a steep edge they take in its tail.", "The rest of the states lies in shells that aren't named, such as most elements' outer s, or in no orbital, as between the atoms. Most metals' empty p shells aren't projected on, so their neighbours' counts and shares take in part of that weight.", "The empty d shell of Ba is projected on for the shares, and not for the counts.", "The d shell of Ba is wide enough to take in part of the neighbours' states, so its weight at the Fermi level can be too high.", "These states are calculated without spin–orbit coupling, which would split Ba 5p and Sb 5p."], "values": {"filled_shells": {"Ba 5p": {"electrons_per_atom": 6.0, "centre_eV": -13.25, "lower_mark_eV": -13.4, "upper_mark_eV": -12.8}, "Pd 4d": {"electrons_per_atom": 9.5, "centre_eV": -2.56, "lower_mark_eV": -3.7, "upper_mark_eV": -1.3}, "Sb 5s": {"electrons_per_atom": 1.7, "centre_eV": -9.01, "lower_mark_eV": -9.5, "upper_mark_eV": -5.6}, "Sb 5p": {"electrons_per_atom": 4.2, "centre_eV": -2.05, "lower_mark_eV": -3.9, "upper_mark_eV": -0.3}}, "states_at_the_fermi_level_per_eV_per_atom": 0.55, "mean_states_per_eV_per_atom_in_ranges_from_the_fermi_level": {"−1.5 to 0 eV": 0.8, "−0.3 to 0 eV": 0.88, "0 to 0.3 eV": 0.39, "0 to 1.5 eV": 0.3}, "shares_at_the_fermi_level_percent": {"Sb 5p": 48, "Pd 4d": 26, "Ba 5d": 19, "Sb 5s": 1, "the rest": 5}, "states_at_the_fermi_level_per_eV_per_atom_of_its_element": {"Ba 5d": 0.32, "Pd 4d": 0.43, "Sb 5s": 0.021, "Sb 5p": 0.8}}, "structure": {"cell": {"a": 4.577, "c": 4.903}, "sites": [["Ba", "1a", 0, 0, 0], ["Pd", "1d", "1/3", "2/3", 0.5], ["Sb", "1f", "2/3", "1/3", 0.5]], "relaxed_in": "r²SCAN+rVV10", "starting_structure": "a calculated one, made by putting other elements into a structure from the Materials Project or the Crystallography Open Database and relaxing it with the learned potential PET-OMat"}, "ground_state": {"method": "r²SCAN+rVV10", "program": "our DFT code", "energy_above_hull_meV_per_atom": 0, "magnetic_order": "none"}, "notes_on_the_results": {"notes": ["Within 1.5 eV of the Fermi level the density of states, per eV and atom and averaged over about 0.1 eV, is highest (1.14) at −0.45 eV. It stays above half of that from −1.03 to −0.03 eV. Within 1.5 eV of the Fermi level it is lowest (0.18) at +1.05 eV."]}, "run_times": {"this_property": ["Our DFT code, r²SCAN+rVV10 single point with density of states, 2 runs (3 atoms, 567 k-points, 4,046-point k-mesh for the density of states): 28 to 30 s each on 4 vCPUs (AMD EPYC).", "Of these, the runs added for the analysis of the shells (methods run: r²SCAN+rVV10) used 1.9 vCPU-minutes.", "Of these, the runs added for the analysis of the Fermi level (methods run: r²SCAN+rVV10) used 2.0 vCPU-minutes.", "A calculation may also rest on runs that weren't added for it."]}}